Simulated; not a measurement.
{"formula": "Ba2US6", "space_group": "P4_2/nmc", "property": "effective masses", "method": {"name": "r²SCAN+rVV10 without spin–orbit coupling or phonons, as the bare bands' conductivity masses, averaged over each edge's carriers at 300 K", "program": "The DFT code and BoltzTraP2 26.3.1", "known_error": "We have no test on magnets or on bands as narrow as its electrons', whose masses depend strongly on the functional, and whose real carriers often hop as small polarons."}, "notes": ["A carrier's mass is the harmonic mean over directions.", "The distance to the next band is the least at one k-point, among the states within 0.1 eV of the edge.", "The masses are averaged over magnetic domains.", "A density-of-states mass is that of one band with both spins which would hold as many carriers.", "The moments are held in their order, which a real crystal may have lost at 300 K. Another order, even of nearly the same energy, can halve or double a heavy mass.", "Values are capped at 50 mₑ. A heavier mass is only rough, and the interpolation's noise can make it far too light.", "In reality an actinide's 5f bands are much changed by spin–orbit coupling and by correlation, which are left out, so the figures for any edge that is made of them are only a rough guide.", "Coordinates of k are in the reciprocal axes of the conventional cell.", "The remaining notes are on the crystal's structure and ground state.", "A partly filled 5f shell has several states in r²SCAN, and a calculation can end in one that is up to 0.1 eV per atom above the lowest, with another gap and another ranking of the magnetic orders.", "The ground state's moments on uranium are the spins alone, without the orbital moments that spin–orbit coupling brings. The real moments on uranium, and their order, may be quite different, or they may vanish.", "r²SCAN puts the filled 5f levels of uranium too high and the empty ones too low, so the real gap may be much wider than r²SCAN's.", "With spin–orbit coupling a gap in r²SCAN+rVV10 is usually too narrow, so it needn't be nearer the real one than the gap without.", "r²SCAN+rVV10 can choose the wrong magnetic order, or give one to a crystal that really has none."], "caution": "Some of these results are doubtful; see the notes after them.", "structure": {"origin_choice": 2, "cell": {"a": 5.444, "c": 15.74}, "sites": [["Ba", "4c", 0.75, 0.25, 0.116], ["U", "2a", 0.75, 0.25, 0.75], ["S", "4d", 0.25, 0.25, 0.2274], ["S", "8g", 0.25, 0.559, 0.4166]], "relaxed_in": "r²SCAN+rVV10", "starting_structure": "a measured one from the Crystallography Open Database"}, "values": {"electron_mass_mₑ": 5.8, "electron_masses_by_direction_mₑ": {"in the ab plane": 4.1, "along c": 33}, "electron_density_of_states_mass_mₑ": 5.4, "effective_density_of_conduction_states_at_300_K_per_cm3": 3.1e+20, "conduction_bottom_at": "near k = (0.41, 0, 0.44)", "distance_to_the_next_conduction_band_of_its_spin_eV": 0.0, "distance_to_the_conduction_bottom_of_the_other_spin_eV": 0.13, "hole_mass_mₑ": 2.8, "hole_masses_by_direction_mₑ": {"in the ab plane": 1.9, "along c": "over 50"}, "hole_density_of_states_mass_mₑ": 2.6, "effective_density_of_valence_states_at_300_K_per_cm3": 1.1e+20, "valence_top_at": "Z", "distance_to_the_next_valence_band_of_its_spin_eV": 0.0, "distance_to_the_valence_top_of_the_other_spin_eV": 0.97}, "ground_state": {"method": "r²SCAN+rVV10", "program": "dft", "energy_above_hull_meV_per_atom": 0, "magnetic_order": "ferromagnetic", "kind_of_order_is_decided_in_this_method": false}, "notes_on_the_results": {"notes": ["Holes, whose edge lies at Z: 1.86 mₑ in the ab plane and 110 along c, with a harmonic mean of 2.77. Their density-of-states mass, that of one band with both spins which would hold as many carriers as all their valleys do, is 2.64 mₑ. At the edge's own wavevector, the next band of its spin lies 0.05 eV lower. Among the states within 0.1 eV of the edge, that vertical distance falls to zero. The other spin's edge lies about 0.97 eV lower.", "HSE06 puts the conduction bottom at X, so the electrons' masses may differ from these.", "HSE06 puts the valence top at Γ, so the holes' masses may differ from these.", "The gap of these bands, 0.45 eV, is well under HSE06's, 1.86, so their edges may be other states than the real ones, or have other shapes.", "The remaining notes are on the crystal's structure and ground state.", "The magnetic order is undecided, since the lowest states are too close to rank with confidence.", "A distortion to a lower symmetry strains the crystal by up to 0.5% and shifts atoms by up to 0.02 Å, which is averaged out in the structure that is given."]}, "run_times": {"this_property": ["r²SCAN+rVV10 single point with band energies, 7 runs (18 atoms, 100 k-points, spin-polarised): from 49 s (bands at 2 k-points) to 2.2 min (bands at 320 k-points) on 16 vCPUs (AMD EPYC), summing to 10 min.", "BoltzTraP2, band interpolation and Boltzmann transport (18 atoms, 12 bands, 641 irreducible k-points): 12 s on 4 vCPUs (AMD EPYC).", "Together these used 2.7 vCPU-hours."]}}